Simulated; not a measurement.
{"formula": "Ba3Mn2WO9", "space_group": "P-3m1", "property": "magnetic ground state among collinear orders", "method": {"name": "r²SCAN+U (U = 1.7 eV on Mn and 3 eV on W)", "program": "dft", "known_error": "On oxides and halides with a U in our tests, it told rightly whether a magnet has a net moment or is an antiferromagnet in 158 of 184, missed measured ordered moments by 0.3 μB on average, and gave an order to 10 of 11 that really have none. Its competing phases and elements may have used one too. Put on one zero, their energies agreed within 0.13 meV per atom in nine of ten, but about one magnetic run in fifty ended in another state."}, "notes": ["The moments are spins alone, and a site's is that within a sphere whose radius is about 0.4 of its atom's shortest bond.", "A label such as O1 counts that element's sites, in the structure's order.", "The values with spin–orbit coupling rest on a further run, with no atom moved and the spins started along c. All the others leave it out.", "The polarisation is averaged over about 0.1 eV."], "caution": "Some of these results are doubtful; see the notes after them.", "values": {"magnetic_order": "ferromagnetic", "kind_of_order_is_decided_in_this_method": false, "net_moment_μB_per_formula_unit": 8.0, "magnetisation_T": 0.47, "site_moments_μB": {"Mn": 3.55, "O1": -0.08}, "spin_polarisation_at_fermi_level_percent": 100, "whole_band_gap_of_the_insulating_spin_eV": 3.06, "with_spin_orbit": {"sizes_of_spin_moments_μB": {"Mn": 3.54}, "net_spin_moment_μB_per_formula_unit": 8.0}, "without_it_on_the_same_k_points": {"sizes_of_spin_moments_μB": {"Mn": 3.55}, "net_spin_moment_μB_per_formula_unit": 8.0}, "list_of_orders": [{"order": "parallel spins", "energy_meV_per_magnetic_atom": 0}, {"order": "spins opposed in none of the Mn–Mn pairs at 3.95 Å and all at 5.86 Å", "energy_meV_per_magnetic_atom": 8.5}, {"order": "spins opposed in 1/6 of the Mn–Mn pairs at 3.95 Å and 1/3 at 5.86 Å", "energy_meV_per_magnetic_atom": 70}, {"order": "spins opposed in 1/3 of the Mn–Mn pairs at 3.95 Å and 2/3 at 5.86 Å", "energy_meV_per_magnetic_atom": 100}, {"order": "spins opposed in all of the Mn–Mn pairs at 3.95 Å and none at 5.86 Å", "energy_meV_per_magnetic_atom": 565}]}, "structure": {"cell": {"a": 5.703, "c": 7.02}, "sites": [["Ba", "1a", 0, 0, 0], ["Ba", "2d", "1/3", "2/3", 0.324], ["Mn", "2d", "1/3", "2/3", 0.8448], ["W", "1b", 0, 0, 0.5], ["O", "3e", 0.5, 0, 0], ["O", "6i", 0.1597, 0.8403, 0.6581]], "relaxed_in": "r²SCAN+U (U = 1.7 eV on Mn and 3 eV on W)", "starting_structure": "a calculated one from the Alexandria database"}, "ground_state": {"method": "r²SCAN+U", "program": "dft", "energy_above_hull_meV_per_atom": 10}, "notes_on_the_results": {"notes": ["By their coarse meshes of k-points, the list's energies can be several meV off.", "The pairs that O bridges at over 140° are Mn–O–Mn at 3.95 Å (180°).", "This is the lowest state found from nine collinear starts. The list's distances and energies, per Mn, are from rougher runs with fewer k-points, on the structure relaxed from parallel spins. With the full k-points, and relaxed only where that promised a gain, the best other state lies 7.8 meV per Mn higher. The list leaves out further states, from +109 up.", "The Mn ions lie on a symmetry axis and, by a rough count from the net moment, may have their d level partly filled, and no run started from a Jahn–Teller distortion that alternates from ion to ion. So r²SCAN+U could have missed a gap that needs such a distortion, or an order of the orbitals or charges.", "The electrons with a U may settle in several states, and this is the lowest that a search found in this cell.", "It is a half-metal, with its gap in the minority spin.", "The crystal comes out as a metal with its U, which suits insulators: a U favours moments, and an order of charges or orbitals that would open a gap can be missed."]}}